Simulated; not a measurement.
{"formula": "Y15Si9C", "space_group": "P6_3mc", "property": "magnetic moments under pressure", "method": {"name": "r²SCAN, from cells of slightly less and more volume with the shape and atoms relaxed, at 0 K", "program": "dft", "known_error": "In our tests of r²SCAN on three strongly magnetic metals, the net moment's fall with pressure was within 12% of the measured one in two of them, but three times too small in YFe₂, and in 29 crystals whose d ln m/d ln V was 1 or more, another meta-GGA found no magnetic order in half, and typically differed by a factor of two in the rest."}, "caution": "The crystal's structure or ground state is in some doubt; see the notes after the results.", "structure": {"cell": {"a": 14.595, "c": 6.49}, "sites": [["Y", "6c", 0.0808, 0.9192, 0], ["Y", "6c", 0.2543, 0.7457, 0.45], ["Y", "6c", 0.4127, 0.5873, 0.0121], ["Y", "12d", 0.0146, 0.3406, 0.736], ["Si", "6c", 0.1321, 0.8679, 0.4661], ["Si", "6c", 0.1991, 0.8009, 0.0168], ["Si", "6c", 0.4666, 0.5334, 0.4737], ["C", "2b", "1/3", "2/3", 0.2323]], "relaxed_in": "r²SCAN", "starting_structure": "a calculated one from the Materials Cloud three-dimensional crystals database, as copied in the data set Massive Atomic Diversity"}, "values": {"log_moment_slope_with_log_volume": null, "hydrostatic_bulk_modulus_GPa": 71.2}, "ground_state": {"method": "r²SCAN", "program": "dft", "energy_above_hull_meV_per_atom": 0, "magnetic_order": "ferromagnetic", "kind_of_order_is_decided_in_this_method": false}, "notes_on_the_results": {"notes": ["With 2% less and more volume (steps of 0.02 in ln V), and the shape and atoms relaxed, in the same magnetic order, the pressure changes by +1.49 and −1.36 GPa, which is a bulk modulus of 71.2 GPa. Each 1% of volume changes a by 0.23% and c by 0.54%.", "The moments are too weak for a slope, at 0.032 μB per atom. From the squeezed cell to the stretched one, the integral of the spin density's size is 0.000, 0.032 and 0.046 μB per atom.", "The remaining notes are on the crystal's structure and ground state.", "DFT often gives a metal weak moments that the real one lacks, so this one's may not be real."]}, "run_times": {"this_property": ["r²SCAN relaxation in a fixed cell, 10 runs (50 atoms, 128 k-points, spin-polarised): from 4.1 min (1 step) to 28 min (6 steps) on 16 vCPUs, summing to 2.6 h."]}}